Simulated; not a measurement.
{"formula": "C6H7N3O2", "space_group": "P2_1/c", "property": "orbital make-up of the electronic states", "method": {"name": "r²SCAN+rVV10, with Löwdin's projections of the states", "program": "our DFT code", "known_error": "In our tests on 61 crystals, our DFT code and VASP agreed within 0.05 eV on a centre and 1 point on a share nine times in ten, but another choice of orbitals often changes a share by 10 to 60% of itself, and typically moves a centre by 0.1 eV, or by 0.3 for an early metal's d and 0.7 for a metal's p."}, "notes": ["Our DFT code projects the states on free atoms' orbitals, made orthogonal by Löwdin's method, and our own script averages over energy, so counts and shares are approximate.", "A shell's centre is the mean energy of the middle 80% of its filled states, over all its element's atoms, and its marks are the means around their 10% and 90% points. Its count includes its share of the bonds, so a formally empty shell has one too.", "Energies are from the valence-band top, and states are counted down to −12 eV. A shell may have gaps between its marks, so its centre is a mean and needn't be a level. Weight in a distant band can pull a mark far out, and the centre too.", "The shares of the highest filled and the lowest empty state are means over any states that are degenerate with them. Those within 0.3 eV can differ, since a flatter band nearby can outweigh that state.", "The rest of the states lies in shells that aren't named, such as most elements' outer s, or in no orbital, as between the atoms.", "The remaining notes are on the crystal's structure and ground state.", "In a crystal of molecules, the gap in r²SCAN+rVV10 was typically 35 to 45% narrower than by G₀W₀ in our tests."], "caution": "Some of these results are doubtful; see the notes after them.", "values": {"filled_shells": {"C 2p": {"electrons_per_atom": 2.7, "centre_eV": -5.26, "lower_mark_eV": -9.8, "upper_mark_eV": -1.0}, "H 1s": {"electrons_per_atom": 0.6, "centre_eV": -6.94, "lower_mark_eV": -10.2, "upper_mark_eV": -4.1}, "O 2p": {"electrons_per_atom": 4.4, "centre_eV": -3.86, "lower_mark_eV": -8.7, "upper_mark_eV": -1.6}, "N 2p": {"electrons_per_atom": 3.3, "centre_eV": -6.24, "lower_mark_eV": -9.4, "upper_mark_eV": -0.9}}, "shares_within_0.3_eV_of_the_valence_band_top_percent": {"C 2p": 53, "N 2p": 38, "O 2p": 7, "the rest": 2}, "shares_within_0.3_eV_of_the_conduction_band_bottom_percent": {"N 2p": 35, "O 2p": 34, "C 2p": 27, "H 1s": 1, "the rest": 3}, "shares_of_the_highest_filled_state_percent": {"C 2p": 54, "N 2p": 41, "O 2p": 3, "the rest": 2}, "shares_of_the_lowest_empty_state_percent": {"N 2p": 35, "O 2p": 33, "C 2p": 29, "the rest": 3}}, "structure": {"cell": {"a": 4.447, "b": 10.563, "c": 14.013, "beta": 104.45}, "sites": [["C", "4e", 0.0059, 0.0271, 0.329], ["C", "4e", 0.0132, 0.0643, 0.232], ["C", "4e", 0.1953, 0.0865, 0.4078], ["C", "4e", 0.2233, 0.1566, 0.219], ["C", "4e", 0.4008, 0.1834, 0.3954], ["C", "4e", 0.4224, 0.2176, 0.2984], ["H", "4e", 0.1532, 0.0465, 0.6608], ["H", "4e", 0.2055, 0.5506, 0.4132], ["H", "4e", 0.193, 0.0617, 0.4824], ["H", "4e", 0.2317, 0.1831, 0.145], ["H", "4e", 0.3594, 0.0421, 0.8352], ["H", "4e", 0.2069, 0.6626, 0.6637], ["H", "4e", 0.3496, 0.69, 0.7885], ["O", "4e", 0.2431, 0.6679, 0.5274], ["O", "4e", 0.4495, 0.708, 0.9374], ["N", "4e", 0.1763, 0.507, 0.3469], ["N", "4e", 0.3842, 0.6911, 0.7198], ["N", "4e", 0.4238, 0.7572, 0.5199]], "relaxed_in": "r²SCAN+rVV10", "starting_structure": "a measured one from the Crystallography Open Database"}, "ground_state": {"method": "r²SCAN+rVV10", "program": "our DFT code", "energy_above_hull_meV_per_atom": 319, "magnetic_order": "none"}, "notes_on_the_results": {"notes": ["What a shell has below the lowest energy that is counted, as in the 2s bands of N, O and F, is left out, so its count can be short. That limit may run through a band here, so the marks and centres of H 1s may depend on it."]}, "run_times": {"this_property": ["Our DFT code, r²SCAN+rVV10 single point with density of states (72 atoms, 54 k-points, 312-point k-mesh for the density of states): 3.8 min on 16 vCPUs (Intel Xeon)."]}}